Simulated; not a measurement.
{"formula": "Na6MgS4", "space_group": "P6_3mc", "property": "point defect", "of": {"defect": "P on S's site", "site": ["S", "2b", "1/3", "2/3", 0.0632]}, "method": {"name": "r²SCAN supercell at one k-point, searched from several starting structures in PBEsol, corrected for its size, and set against HSE06's band edges", "program": "VASP 6.6.1, with our DFT code for the band edges and the permittivity, and pydefect 0.10.1 for the correction", "known_error": "Twenty-four acceptors' levels were 0.26 eV from measured ones on average, and mostly too deep; formation energies were 0.5 eV off for Schottky and Frenkel pairs, nearly all in halides, and a like calculation of neutral oxygen vacancies was 0.8 eV off."}, "notes": ["Aligned by the mean electrostatic potential, HSE06's valence-band top lies 0.42 eV below r²SCAN's, and its conduction-band bottom 0.04 eV below r²SCAN's, whose gap is 3.18 eV with the supercell's settings. Unless it is said below, a deep level stays put while those edges move, so its depth changes by that edge's shift.", "The remaining notes are on the crystal's structure and ground state.", "The gap in r²SCAN is typically 20 to 30% too narrow, by our tests."], "structure": {"cell": {"a": 9.001, "c": 6.933}, "sites": [["Na", "6c", 0.146, 0.854, 0], ["Na", "6c", 0.467, 0.533, 0.3301], ["Mg", "2b", "1/3", "2/3", 0.713], ["S", "2b", "1/3", "2/3", 0.0632], ["S", "6c", 0.1856, 0.8144, 0.6041]], "relaxed_in": "r²SCAN", "starting_structure": "a guess, made by putting other elements into another crystal's structure, and relaxing or resizing it with learned potentials"}, "values": {"host_band_gap_eV": 3.56, "stable_charges": [3, 2, 1, 0, -1], "transition_levels": [{"charges": "+3/+2", "above_valence_band_eV": 0.7, "below_conduction_band_eV": 2.85}, {"charges": "+2/+1", "above_valence_band_eV": 0.73, "below_conduction_band_eV": 2.83}, {"charges": "+1/0", "above_valence_band_eV": 1.03, "below_conduction_band_eV": 2.53}, {"charges": "0/-1", "above_valence_band_eV": 1.88, "below_conduction_band_eV": 1.68}], "formation_energy_with_fermi_level_at_valence_band_top_eV": {"+3": -1.09, "+2": -0.39, "+1": 0.34, "0": 1.37, "-1": 3.25}, "formation_energy_with_fermi_level_in_mid_gap_eV": 1.37, "growth_for_these_energies": {"favours_the_defect": "most", "chemical_potentials_from_elements_at_0_K_eV": {"P": -0.23, "S": -2.2}, "in_equilibrium_with": ["solid Na₃P₇ (structure by analogy)", "solid Na₂S from the Materials Project", "solid NaMgP from our own calculations"]}, "unpaired_electrons": {"+3": 0, "+2": 1, "+1": 0, "0": 1, "-1": 0}, "capture_of_a_carrier": {"charge_before": -1, "captures": "hole", "zero_phonon_line_eV": 1.88, "relaxation_energy_eV": 0.64, "mean_phonon_energy_meV": 32, "huang_rhys_factor": 20.1, "classical_barrier_to_nonradiative_capture_eV": 0.6, "emission_peak_if_radiative_eV": 1.24, "emission_width_at_300_K_eV": 0.45}}, "ground_state": {"method": "r²SCAN", "program": "our DFT code", "energy_above_hull_meV_per_atom": 0, "magnetic_order": "none"}, "notes_on_the_results": {"notes": ["Charges from +3 to −1 were calculated, in a supercell of 66 atoms whose images lie 11.4 Å apart. There, at one mean-value k-point, away from Γ, VASP relaxed 25 defect structures with PBEsol, and then, with r²SCAN, the best at each charge that the defect held. A relaxation stops, often at its first step in the second functional, once it is predicted to gain under 4 meV more in the first or 8 meV in the second, and that gain is counted. One that runs out of steps may have up to 50 meV left. The size correction (after Kumagai and Oba) uses a static permittivity of 7.9. Of two sites it is on the one that is lowest at a charge of −1, by 0.04 eV in PBEsol. Its other charges were started only there, and on another site its levels may differ.", "At a charge of −1, it has 1 Mg at 2.43 Å and 6 Na at 2.77 to 2.90 Å, where S had 1 Mg at 2.43 Å and 6 Na at 2.79 to 2.95 Å. At a charge of 0, with one unpaired electron and 75% of the atoms' spin on one P, it has 1 Mg at 2.49 Å and 6 Na at 2.85 to 3.06 Å, where S had 1 Mg at 2.43 Å and 6 Na at 2.79 to 2.95 Å. At a charge of +1, it has 1 S at 2.34 Å, 1 Mg at 2.45 Å and 3 Na at 2.79 to 2.97 Å, where S had 1 Mg at 2.43 Å and 6 Na at 2.79 to 2.95 Å (of which 3 Na are now 3.28 to 3.72 Å away), and lies 0.8 Å off the site, and one S atom has moved 1.0 Å towards the defect's site. At a charge of +2, with one unpaired electron and 64% of the atoms' spin on one P, it has 1 S at 2.15 Å, 1 Mg at 2.49 Å and 1 Na at 2.82 Å, where S had 1 Mg at 2.43 Å and 6 Na at 2.79 to 2.95 Å (of which 5 Na are now 3.07 to 3.97 Å away), and lies 1.0 Å off the site, and one Na atom has moved 1.1 Å off its site. At a charge of +3, it has 2 S at 2.18 to 2.20 Å and 1 Na at 2.78 Å, where S had 1 Mg at 2.43 Å and 6 Na at 2.79 to 2.95 Å (of which 5 Na are now 3.19 to 5.20 Å away and 1 Mg is now 2.66 Å away), and lies 2.2 Å off the site, and one Na atom has moved 2.0 Å off its site.", "At a charge of −1 the defect can capture a hole from the valence-band top, which frees 1.88 eV. The atoms then move, by 2.1 amu^½ Å in mass-weighted distance, and give 0.64 eV to phonons, so the emission peaks at 1.24 eV. Of that relaxation, 0.29 eV is the correction for the cell's size, mostly for the ions' polarisation beyond it. The motion and its forces are only those within the cell. By the forces that set off that motion, the phonons' mean energy is 32 meV, and so the Huang–Rhys factor is 20. That makes the band 0.34 eV wide at half its height in the cold, and 0.45 eV at 300 K. The two states' parabolas cross 0.60 eV up, which is the classical barrier to capture without light. Any error in HSE06's gap passes into these energies. Stiff modes rule the phonons' mean energy, so the Huang–Rhys factor is a lower bound. The hole is taken from its band's edge, though by this method it first traps itself in this crystal, by 0.40 eV, which would lower the zero-phonon line by as much. In our tests in GaN, this method's emission peaks were 0.15 to 0.9 eV too low.", "With the Fermi level less than 0.36 eV above the valence-band top, or less than 0.31 eV below the conduction-band bottom, its energy is below zero, so it would form until it had pushed the Fermi level back.", "The size correction reaches 1.8 eV, so the energy at a charge of +3 is less sure. The charge +2 is stable by only 0.01 eV, which is within this method's error, so it may not be stable at all. At a charge of +3 it has moved so far that it is really an interstitial beside a vacancy. Only the nearest neighbours are listed, so longer bonds may be left out. HSE06 often makes so wide a gap too narrow, by a few tenths of an eV or, in the widest, by over 2 eV, so levels may lie further from one edge or both than is given, and one just inside the true gap may be missed. The edges' error also passes into the formation energies of charged states, and of those with a shallow or localised carrier."]}, "run_times": {"this_property": ["Our DFT code, r²SCAN single point (22 atoms, 36 k-points): 21 s on 4 vCPUs (Intel Xeon).", "Our DFT code, HSE06 single point (22 atoms, 12 k-points): 41 s on 16 vCPUs (Intel Xeon).", "Our DFT code, r²SCAN single point with band energies (22 atoms, 80 k-points, bands at 4 k-points): 26 s on 4 vCPUs (Intel Xeon).", "Our DFT code, r²SCAN DFPT Γ-point phonons, permittivity and Born charges with their ground state (22 atoms, 36 k-points, further k-points of its own for the field's response): 86 s on 16 vCPUs (Intel Xeon).", "pydefect, finite-size charge corrections, 28 runs: 2 to 5 s each on 4 vCPUs, summing to 66 s.", "Its runs, timed or not, include those on the perfect crystal, and any on an element, but not those behind its hull of competing phases."]}}